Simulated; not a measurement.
{"formula": "C8H24FeGe4N2S10", "space_group": "I-4", "property": "surface energy and band edges", "of": {"face": "(1 0 0)", "termination": "half a plane of S, with H at 0.35 Å, H at 0.50 Å, Ge at 0.70 Å, H3S2 at 0.99 Å, CH at 1.21 Å, CS at 1.30 Å, 2 H at 1.44 Å, GeCH2 at 1.77 Å, H at 1.91 Å, CH at 2.11 Å, FeN2S2 at 2.38 Å, CH at 2.65 Å, H at 2.85 Å, GeCH2 at 2.99 Å, 2 H at 3.32 Å, CS at 3.46 Å, CH at 3.55 Å, H3S2 at 3.77 Å, Ge at 4.06 Å, H at 4.26 Å, H at 4.41 Å and 2 S at 4.72 Å beneath it as cut"}, "method": {"name": "r²SCAN+rVV10 on a slab", "program": "dft"}, "notes": ["The cut leaves half of one plane on each side, and a face that ends in a whole plane can have very different values.", "The cut breaks 1.5 Ge–S (2.17 Å) bonds per nm², for the two new faces together.", "The slab is bare and stoichiometric. A learned potential (PET-OMat) chose its cut and starting positions, from which r²SCAN+rVV10 relaxed it.", "The remaining notes are on the crystal's structure and ground state.", "Without a U, the gap in r²SCAN+rVV10 of a compound with moments on an open d shell can be several times too narrow.", "r²SCAN+rVV10 can choose the wrong magnetic order, or give one to a crystal that really has none."], "structure": {"cell": {"a": 9.368, "c": 14.181}, "sites": [["N", "2a", 0, 0, 0], ["N", "2c", 0, 0.5, 0.25], ["H", "8g", -0.0265, 0.151, 0.1058], ["H", "8g", 0.0702, 0.8539, 0.8966], ["H", "8g", 0.0628, 0.6414, 0.1445], ["H", "8g", 0.1014, 0.6244, 0.3536], ["H", "8g", 0.0501, 0.283, 0.2343], ["H", "8g", 0.2003, 0.9001, 0.9838], ["Fe", "2b", 0, 0, 0.5], ["Ge", "8g", 0.0684, 0.6797, 0.6603], ["C", "8g", 0.0306, 0.3748, 0.1889], ["C", "8g", 0.06, 0.1146, 0.0609], ["S", "4f", 0, 0.5, 0.5653], ["S", "8g", 0.1152, 0.2461, 0.7479], ["S", "8g", 0.146, 0.1592, 0.421]], "relaxed_in": "r²SCAN+rVV10", "starting_structure": "a calculated one from the Materials Project", "slab": {"atoms": 196, "thickness_A": 18.7, "surface_cell": {"a": 9.37, "b": 14.18, "gamma": 90.0}}}, "values": {"surface_energy_J_per_m2": null, "ionisation_energy_eV": null, "electron_affinity_eV": null}, "ground_state": {"method": "r²SCAN+rVV10", "program": "dft", "energy_above_hull_meV_per_atom": 60, "magnetic_order": "antiferromagnetic"}, "notes_on_the_results": {"notes": ["The slab, or the cell that it's set against, may not have kept the crystal's state of spins and orbitals, since the slab has under a quarter of that cell's gap. More than 3.5 Å below the face, neighbouring atoms move 1.2 Å against each other as the slab relaxes, so it may no longer be a piece of this crystal. So its figures are unreliable, and none is given as a value.", "The remaining notes are on the crystal's structure and ground state.", "The spins lie 9.4 Å or more apart and hardly couple, so they would be paramagnetic at all but the lowest temperatures."], "on_the_method": {"known_error": "None applies, since it gives no value."}}, "run_times": {"this_property": ["The learned potential PET-OMat, first guess at the structure, which DFT may not use (98 atoms): 25 s on 4 vCPUs (AMD EPYC).", "The learned potential PET-OMat, screening and relaxations of candidate slabs, 6 runs: from 7 s (at most 96 atoms) to 16 min (at most 200 atoms, 4 faces) on 16 vCPUs, summing to 52 min.", "r²SCAN+rVV10 single point, 17 runs (spin-polarised): from 31 s (98 atoms, 9 k-points, cell with vacuum) to 29 min (196 atoms, 24 k-points, cell with vacuum) on 16 vCPUs, summing to 2.1 h.", "r²SCAN+rVV10 single point, 2 runs (spin-polarised): 8.1 min (98 atoms, 216 k-points) and 24 min (294 atoms, 24 k-points, cell with vacuum) on 32 vCPUs (Intel Xeon).", "r²SCAN+rVV10 relaxation in a fixed cell, 7 runs (spin-polarised, cell with vacuum): from 2.0 min (98 atoms, 4 k-points, 8 steps) to 29 min (196 atoms, 12 k-points, 8 steps) on 16 vCPUs, summing to 76 min.", "HSE06 single point with band energies (98 atoms, 4 k-points, bands at 1 k-point, spin-polarised): 52 s on 32 vCPUs (Intel Xeon).", "r²SCAN+rVV10 single point with band energies (98 atoms, 8 k-points, bands at 1 k-point, spin-polarised): 27 s on 16 vCPUs (Intel Xeon).", "HSE06 single point (98 atoms, 9 k-points, spin-polarised, cell with vacuum): 7.4 min on 16 vCPUs (AMD EPYC).", "Together these used 88 vCPU-hours.", "These runs were for 6 cuts of its faces together."]}}